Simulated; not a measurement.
{"formula": "KLiSnF4", "space_group": "P2_1/m", "property": "effective masses", "method": {"name": "r²SCAN without spin–orbit coupling or phonons, as the bare bands' conductivity masses, averaged over each edge's carriers at 300 K", "program": "The DFT code and BoltzTraP2 26.3.1", "known_error": "In our tests against HSE06 with spin–orbit coupling, r²SCAN's mean masses were 8% off for the electrons of 12 semiconductors and 13% off for the holes of nine, which were mostly too light."}, "notes": ["A carrier's mass is the harmonic mean over directions.", "The distance to the next band is the least at one k-point, among the states within 0.1 eV of the edge.", "Coordinates of k are in the reciprocal axes of the conventional cell.", "The remaining notes are on the crystal's structure and ground state.", "The gap of a halide in r²SCAN is typically 25 to 35% too narrow, by our tests."], "values": {"electron_mass_mₑ": 1.1, "electron_masses_by_direction_mₑ": {"along b": 0.69, "along a": 0.81, "normal to the ab plane": 16}, "electron_density_of_states_mass_mₑ": 2.8, "effective_density_of_conduction_states_at_300_K_per_cm3": 1.2e+20, "conduction_bottom_at": "near k = (0.5, 0.22, −0.5)", "distance_to_the_next_conduction_band_eV": 0.78, "hole_mass_mₑ": 1.9, "hole_masses_by_direction_mₑ": {"along b": 0.82, "at 5° from a": 2.8, "at 5° from the normal to the ab plane": 29}, "hole_density_of_states_mass_mₑ": 3.7, "effective_density_of_valence_states_at_300_K_per_cm3": 1.8e+20, "valence_top_at": "Γ", "distance_to_the_next_valence_band_eV": 1.24}, "structure": {"cell": {"a": 6.347, "b": 5.716, "c": 7.088, "beta": 111.3}, "sites": [["K", "2e", 0.2348, 0.25, 0.0437], ["Li", "2e", 0.5028, 0.25, 0.7266], ["Sn", "2e", 0.7841, 0.25, 0.4556], ["F", "2e", 0.4554, 0.25, 0.4505], ["F", "2e", 0.8067, 0.25, 0.8118], ["F", "4f", 0.3579, 0.5052, 0.778]], "relaxed_in": "r²SCAN", "starting_structure": "a calculated one from the Alexandria database"}, "ground_state": {"method": "r²SCAN", "program": "dft", "energy_above_hull_meV_per_atom": 75, "magnetic_order": "none"}, "run_times": {"this_property": ["r²SCAN single point with band energies, 5 runs (14 atoms, 36 k-points): from 9 s (bands at 264 k-points) to 17 s (bands at 292 k-points) on 16 vCPUs, summing to 69 s.", "BoltzTraP2, band interpolation and Boltzmann transport (14 atoms, 3 bands, 593 irreducible k-points): 10 s on 4 vCPUs (AMD EPYC).", "Together these used 19 vCPU-minutes."]}}